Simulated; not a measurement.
{"material": "Al0.67Sc0.33N with Ca on 4.17% of the cation sites and Ti on 4.17% of the cation sites, stress-free", "series": ["Wurtzites with 2 Ca on cation sites and 2 Ti on cation sites, in a cell of 48 formula units, stress-free: the host changes", "Al0.67Sc0.33N with 2 X on cation sites and 2 Ti on cation sites, in a cell of 48 formula units, stress-free: the element X changes", "Al0.67Sc0.33N with n Ca on cation sites and n Ti on cation sites, in a cell of 48 formula units, stress-free: the number n changes", "Al0.67Sc0.33N with 2 Ca on cation sites and 2 X on cation sites, in a cell of 48 formula units, stress-free: the element X changes"], "method": "Plane-wave PAW DFT in our DFT code, with static nuclei, in a neutral periodic cell of 48 formula units, Al28Sc16Ti2Ca2N48. Structures were searched with the learned potential PET-MAD, which also proposed the steps, and relaxed on r²SCAN+rVV10's forces at the k-point (¼, ¼, ¼). Values in r²SCAN, PBEsol and LDA are each relaxed again in that functional, on its own lattice, and HSE06's are single points on the r²SCAN+rVV10 structures. Energies, gaps and charges are taken on four k-points that include Γ, after a search for lower electronic states, which also tries spin in the main method, and in the others if the gap is narrow. A gap is between the last filled and the first empty level there, a defect's included. The smooth cutoff is centred at 570 eV, or 510 eV in HSE06. The cell's size and c/a are free, and it keeps its hexagonal or cubic shape. The cations are in one fixed quasi-random arrangement. Coordinations are Hoppe's effective ones, with their weighted bond lengths. The layered structure is the wurtzite's own cell, relaxed with each column's mean buckling held at zero, so it needn't be a minimum. Rock salt and zinc blende have a quasi-random arrangement of their own. Two cells' levels are lined up by the mean electrostatic potential at their N atoms. There is no vibrational, surface or interface energy.", "known_errors": ["The checks against measurements give mean differences, for r²SCAN+rVV10 unless another method is named. Our marks were set beforehand. A value's is in brackets, and changes between compositions or stresses have to be within 50% of their size, with 80% going the right way.", "The lattice constant a, against AlScN and GaScN films: 0.8% off on 13 values (mark 1%); the changes are 31% off; 9 of 9 go the right way. This met our marks.", "The ratio c/a, against AlScN, AlBN, GaScN and ZnMgO films: 0.9% off on 20 values (mark 1.5%); the changes are 33% off; 12 of 12 go the right way. This met our marks.", "The HSE06 gap, against AlScN, AlBN, AlYN and ZnMgO films: 12% off on 13 values (mark 10%); the changes are 39% off; 7 of 8 go the right way. This missed our marks.", "The dopant's share past which rock salt is lower than wurtzite, against where it first appears in films: 33% off on 4 values (mark 25%). This missed our marks. It's 49% against 35 to 40% in AlScN, 37% against 58% in ZnMgO, and 19% against 30% in AlCrN.", "Other dopants weren't checked, nor the effects of vacancies or strain.", "VASP's r²SCAN+rVV10 differs by 1% on 7 energies (of 339 meV per formula unit on average).", "In undoped crystals, on 33 energies (of 350 meV per formula unit on average), the differences from the RPA are 3% for r²SCAN+rVV10, 5% for r²SCAN, 9% for PBEsol, 6% for LDA and 4% for HSE06.", "A doped cell's stress-free phases are searched twice, the second time harder. So a lower form may remain.", "Another quasi-random arrangement of the dopants changed 36 energies between phases by 5% on average, and 27 meV per formula unit at most."], "energy_over_the_wurtzite_phase_meV_per_formula_unit": {"layered hexagonal (held flat)": {"r²SCAN+rVV10": 54.8, "r²SCAN": 65.4, "PBEsol": 24.7, "LDA": 14.2, "HSE06": 55.0, "methods_agree_on_the_sign": "yes"}, "rock salt": {"r²SCAN+rVV10": 84.9, "r²SCAN": 130.7, "PBEsol": 17.5, "LDA": -7.6, "HSE06": 99.1, "methods_agree_on_the_sign": "no"}, "zinc blende": {"r²SCAN+rVV10": 120.7, "r²SCAN": 118.8, "PBEsol": 116.5, "LDA": 122.1, "HSE06": 122.8, "methods_agree_on_the_sign": "yes"}}, "lowest_of_these": {"r²SCAN+rVV10": "wurtzite", "r²SCAN": "wurtzite", "PBEsol": "wurtzite", "LDA": "rock salt", "HSE06": "wurtzite"}, "changes": {"from": "AlN with Sc on 33.3% of the cation sites, stress-free", "the layered hexagonal (held flat) phase's energy over the wurtzite phase's, in meV per formula unit": {"r²SCAN+rVV10": -20.8, "r²SCAN": -20.9, "PBEsol": -16.0, "LDA": -16.8, "HSE06": -19.1, "methods_agree_on_the_sign": "yes"}, "the rock salt phase's energy over the wurtzite phase's, in meV per formula unit": {"r²SCAN+rVV10": -17.0, "r²SCAN": -16.7, "PBEsol": -8.9, "LDA": -10.9, "HSE06": -9.9, "methods_agree_on_the_sign": "yes"}, "the zinc blende phase's energy over the wurtzite phase's, in meV per formula unit": {"r²SCAN+rVV10": 17.1, "r²SCAN": 16.7, "PBEsol": 17.6, "LDA": 18.9, "HSE06": 15.9, "methods_agree_on_the_sign": "yes"}, "the wurtzite phase's gap, in eV": {"r²SCAN+rVV10": -0.9, "r²SCAN": -0.95, "PBEsol": -0.7, "LDA": -0.66, "HSE06": -0.87, "methods_agree_on_the_sign": "yes"}, "the wurtzite phase's last filled and first empty levels, in eV": {"HSE06": [0.3, -0.57]}}, "phases": {"wurtzite": {"search": "PET-MAD relaxed 51 starts, of which 51 kept this phase, and r²SCAN+rVV10 refined 2.", "r²SCAN+rVV10": {"a_A": 3.303, "c_A": 5.005, "c_over_a": 1.515, "mean_u": 0.398, "least_and_most_buckling_of_a_column_A": [0.33, 0.63], "volume_per_cation_site_A3": 23.64, "by_element": {"Al": {"coordination": 4.0, "bond_A": 1.911, "bader_charge_e": 2.49}, "Sc": {"coordination": 4.0, "bond_A": 2.078, "bader_charge_e": 1.88}, "Ti": {"coordination": 3.9, "bond_A": 1.939, "bader_charge_e": 2.03}, "Ca": {"coordination": 4.0, "bond_A": 2.254, "bader_charge_e": 1.42}, "N": {"coordination": 3.7, "bond_A": 1.958, "bader_charge_e": -2.22}}}, "r²SCAN": {"a_A": 3.304, "c_A": 5.026}, "PBEsol": {"a_A": 3.31, "c_A": 4.974}, "LDA": {"a_A": 3.287, "c_A": 4.912}, "gap_eV": {"r²SCAN+rVV10": 2.8, "r²SCAN": 2.8, "PBEsol": 2.49, "LDA": 2.48, "HSE06": 3.71}}, "layered hexagonal (held flat)": {"r²SCAN+rVV10": {"a_A": 3.471, "c_A": 4.303, "c_over_a": 1.24, "mean_u": 0.5, "least_and_most_buckling_of_a_column_A": [0.0, 0.0], "volume_per_cation_site_A3": 22.45, "by_element": {"Al": {"coordination": 4.5, "bond_A": 1.982, "bader_charge_e": 2.51}, "Sc": {"coordination": 4.8, "bond_A": 2.117, "bader_charge_e": 1.88}, "Ti": {"coordination": 4.8, "bond_A": 2.008, "bader_charge_e": 2.06}, "Ca": {"coordination": 4.9, "bond_A": 2.26, "bader_charge_e": 1.39}, "N": {"coordination": 4.5, "bond_A": 2.028, "bader_charge_e": -2.23}}}, "r²SCAN": {"a_A": 3.477, "c_A": 4.309}, "PBEsol": {"a_A": 3.474, "c_A": 4.29}, "LDA": {"a_A": 3.447, "c_A": 4.25}, "gap_eV": {"r²SCAN+rVV10": 1.38, "r²SCAN": 1.39, "PBEsol": 1.05, "LDA": 1.0, "HSE06": 2.2}, "last_filled_and_first_empty_levels'_shifts_from_the_wurtzite_phase_eV": {"HSE06": [1.01, -0.49]}}, "rock salt": {"search": "PET-MAD relaxed 51 starts, of which 51 kept this phase, and r²SCAN+rVV10 refined 2.", "r²SCAN+rVV10": {"a_A": 4.258, "volume_per_cation_site_A3": 19.31, "by_element": {"Al": {"coordination": 5.7, "bond_A": 2.076, "bader_charge_e": 2.52}, "Sc": {"coordination": 5.9, "bond_A": 2.173, "bader_charge_e": 1.89}, "Ca": {"coordination": 5.9, "bond_A": 2.268, "bader_charge_e": 1.36}, "Ti": {"coordination": 5.7, "bond_A": 2.071, "bader_charge_e": 2.1}, "N": {"coordination": 5.7, "bond_A": 2.109, "bader_charge_e": -2.24}}}, "r²SCAN": {"a_A": 4.265}, "PBEsol": {"a_A": 4.254}, "LDA": {"a_A": 4.218}, "gap_eV": {"r²SCAN+rVV10": 1.21, "r²SCAN": 1.24, "PBEsol": 0.81, "LDA": 0.75, "HSE06": 2.02}, "last_filled_and_first_empty_levels'_shifts_from_the_wurtzite_phase_eV": {"HSE06": [1.07, -0.62]}}, "zinc blende": {"search": "PET-MAD relaxed 51 starts, of which 51 kept this phase, and r²SCAN+rVV10 refined 2.", "r²SCAN+rVV10": {"a_A": 4.574, "volume_per_cation_site_A3": 23.92, "by_element": {"Al": {"coordination": 4.0, "bond_A": 1.916, "bader_charge_e": 2.48}, "Sc": {"coordination": 4.0, "bond_A": 2.074, "bader_charge_e": 1.86}, "Ca": {"coordination": 4.0, "bond_A": 2.255, "bader_charge_e": 1.41}, "Ti": {"coordination": 4.0, "bond_A": 1.932, "bader_charge_e": 2.02}, "N": {"coordination": 3.7, "bond_A": 1.961, "bader_charge_e": -2.21}}}, "r²SCAN": {"a_A": 4.581}, "PBEsol": {"a_A": 4.573}, "LDA": {"a_A": 4.535}, "gap_eV": {"r²SCAN+rVV10": 2.69, "r²SCAN": 2.71, "PBEsol": 2.29, "LDA": 2.29, "HSE06": 3.47}, "last_filled_and_first_empty_levels'_shifts_from_the_wurtzite_phase_eV": {"HSE06": [0.14, -0.09]}}}, "r²SCAN+rVV10_structure_of_the_wurtzite_phase": {"cell_A": [[9.908, 0.0, 0.0], [0.0, 11.44, 0.0], [0.0, 0.0, 10.009]], "fractional_positions": {"Al": "0.9990 0.0078 0.0036; 0.1655 0.2397 0.0018; 0.9968 0.1591 0.2505; 0.9932 0.0049 0.5021; 0.1532 0.2507 0.5007; 0.9944 0.1616 0.7555; 0.1589 0.9262 0.2556; 0.9946 0.4981 0.5142; 0.9949 0.6737 0.7476; 0.1605 0.9237 0.7517; 0.3340 0.1704 0.2639; 0.5080 0.4097 0.2653; 0.5101 0.2471 0.5007; 0.3397 0.4938 0.0097; 0.4999 0.7569 0.9999; 0.5086 0.9228 0.2594; 0.5117 0.7540 0.5058; 0.5006 0.9150 0.7464; 0.8367 0.2374 0.9999; 0.6671 0.1621 0.2574; 0.6723 0.9982 0.5051; 0.8327 0.2409 0.5054; 0.6720 0.1591 0.7504; 0.8307 0.9250 0.2575; 0.6747 0.5054 0.5063; 0.8315 0.7538 0.5132; 0.6706 0.6805 0.7522; 0.8378 0.9248 0.7479", "Sc": "0.1615 0.4036 0.2427; 0.9988 0.4906 0.9801; 0.1649 0.7570 0.9874; 0.1616 0.7554 0.5049; 0.3274 0.9993 0.0111; 0.4981 0.2495 0.0013; 0.3345 0.9988 0.4806; 0.3314 0.1609 0.7350; 0.5031 0.4127 0.7349; 0.3393 0.6761 0.2362; 0.3316 0.4977 0.4816; 0.3398 0.6681 0.7504; 0.6658 0.9984 0.9953; 0.8297 0.4033 0.2624; 0.8323 0.7649 0.9897; 0.6648 0.6741 0.2519", "Ti": "0.1670 0.4102 0.7506; 0.8347 0.4069 0.7354", "Ca": "0.9953 0.6674 0.2491; 0.6688 0.5027 0.9896", "N": "0.9961 0.0018 0.1956; 0.1659 0.2274 0.1929; 0.9947 0.1666 0.4425; 0.1445 0.4113 0.4532; 0.0000 0.0050 0.6910; 0.1457 0.2507 0.6917; 0.0022 0.1671 0.9452; 0.1827 0.4039 0.9459; 0.9916 0.4804 0.1812; 0.1766 0.7748 0.1939; 0.9864 0.6586 0.4820; 0.1466 0.9266 0.4427; 0.0028 0.5014 0.7122; 0.1585 0.7587 0.7177; 0.9957 0.6639 0.9381; 0.1521 0.9324 0.9388; 0.3371 0.0061 0.2312; 0.5015 0.2470 0.2167; 0.3296 0.1863 0.4579; 0.5181 0.4114 0.4631; 0.3313 0.9843 0.6919; 0.5165 0.2367 0.6902; 0.3229 0.1668 0.9424; 0.4793 0.4128 0.9351; 0.3460 0.4876 0.2084; 0.5024 0.7729 0.1876; 0.3474 0.6775 0.4547; 0.5204 0.9118 0.4473; 0.3189 0.4932 0.6899; 0.5132 0.7569 0.6924; 0.3447 0.6566 0.9650; 0.4894 0.9108 0.9343; 0.6656 0.0053 0.2060; 0.8313 0.2307 0.1911; 0.6709 0.1625 0.4485; 0.8340 0.4104 0.4799; 0.6679 0.9980 0.6981; 0.8336 0.2347 0.6924; 0.6759 0.1700 0.9378; 0.8410 0.3864 0.9181; 0.6603 0.4935 0.2196; 0.8194 0.7753 0.1932; 0.6724 0.6688 0.4632; 0.8346 0.9188 0.4518; 0.6818 0.5133 0.7034; 0.8346 0.7604 0.7050; 0.6557 0.6909 0.9371; 0.8472 0.9370 0.9333"}}, "run_times": ["one phase's search with PET-MAD, and its r²SCAN+rVV10 relaxations in our DFT code, 6 runs (96 atoms): 143 to 251 s each on 8 vCPUs (AMD EPYC 9755, Intel Xeon).", "one route's r²SCAN+rVV10 relaxations and elastic bands in our DFT code, with starts and steps from PET-MAD (96 atoms): 675 s on 8 vCPUs (AMD EPYC 9755).", "r²SCAN+rVV10 single points in our DFT code, with a search for lower electronic states and Bader charges (96 atoms): 925 s on 8 vCPUs (AMD EPYC 9755).", "the phases, bands and saddle relaxed again in r²SCAN, in our DFT code, with steps from PET-MAD (96 atoms): 693 s on 8 vCPUs (AMD EPYC 9755).", "r²SCAN single points in our DFT code, with a search for lower electronic states (96 atoms): 404 s on 8 vCPUs (AMD EPYC 9755).", "the phases, bands and saddle relaxed again in PBEsol, in our DFT code, with steps from PET-MAD (96 atoms): 481 s on 8 vCPUs (AMD EPYC 9755).", "PBEsol single points in our DFT code, with a search for lower electronic states (96 atoms): 91 s on 8 vCPUs (AMD EPYC 9755).", "the phases, bands and saddle relaxed again in LDA, in our DFT code, with steps from PET-MAD (96 atoms): 498 s on 8 vCPUs (AMD EPYC 9755).", "LDA single points in our DFT code, with a search for lower electronic states (96 atoms): 90 s on 8 vCPUs (AMD EPYC 9755).", "HSE06 single points in our DFT code, with a search for lower electronic states (96 atoms): 56 s on one H100."]}